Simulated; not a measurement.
{"film": "amorphous InGaZnO₄ of low density (5.24 g/cm³)", "defect": "one added H", "method": "Plane-wave PAW DFT in VASP 6.6.1, with the potentials In_d, Ga_d_GW, Zn, O and H, at 450 eV, in a periodic amorphous cell of about 72 metal atoms, made self-consistent at the one k-point (¼, ¼, ¼). Each run begins with a rough one in PBEsol, which in a charged cell gives a BRMIX warning, as it starts from neutral atoms. Every run is a single point at a structure that r²SCAN relaxed in our DFT code, in a cell that a learned potential had quenched. A defect's structure is a minimum from a search about one site. It needn't be the lowest there, nor its charge the stable one. The cell has one defect for about 100 O, and a uniform background cancels any charge. Its O are matched to the perfect film's by the least movement, which also names any vacant site, and a distance from the defect is from the nearest of that site and its H. r²SCAN and LAK are meta-GGAs, and HSE06 is a screened hybrid. A shift is a core electron's binding energy, as XPS sees it, less its element's mean in the perfect cell. An initial-state shift has no hole, and is that of the depth of r²SCAN's 1s level, for the metals too. A shift with the hole comes from the cost in total energy of taking an electron from one atom's O 1s, In 3d, Ga 2p or Zn 2p shell and out of the cell, while the valence electrons relax, without spin, and the atoms and the other core electrons are held. That cost less the 1s level's depth is set against its mean over eight O, or two atoms of that metal, drawn at random from the perfect cell, and the difference is added to the initial-state shift. A defect's cell is aligned with the perfect one on the levels of the half of the atoms that lie furthest from the defect. The atoms described are any hydroxyl's O, the nearest metal to any H on metal and, where electrons are trapped, the nearby metal or pair of metals whose spheres gain most s electrons in r²SCAN. Beside an H, those must also match the metals that hold the electrons in our DFT code. If that leaves no O or no metal, the most changed one is added, which is that within 4 Å whose 1s level the defect moves most, up or down. In, Ga and Zn count as bonded to O within 2.65, 2.35 and 2.5 Å, and to H within 2.45, 2.2 and 2.25, and H to O within 1.3.", "film's_making": "The film is modelled by 8 cubic, periodic and stoichiometric cells of 168 atoms, with no surface and no hydrogen of their own. A learned potential cooled each from a melt, at 10 K/ps from 1,900 to 700 K, in a swollen box that it then released, which left it less dense, with wider voids. r²SCAN relaxed the cells to zero pressure, though a cube keeps a shear stress of about 1 GPa, and aged them: it put a vacancy (neutral, and +2) or a proton at each O, or a hydride beside each metal atom, relaxed, undid that and relaxed again, and kept any form that was over 0.04 eV lower with no O–O or metal–metal bond. A wider search can still find lower ones. A sputtered or ALD film isn't made so, and its structure may differ.", "known_errors": "An initial-state shift can have the wrong sign beside a defect: in our first 450 or so defects, r²SCAN's hole added 0.4 to 1.0 eV at a hydroxyl, and took 0.3 to 1.0 eV from a metal with trapped electrons, 0.2 ± 0.1 from a hydride's metal and 0.1 ± 0.2 from an O beside a vacancy. Beside a charged defect that was alone, with no free carriers, the shifts would be roughly 0.2 eV higher for each positive charge and lower for each negative one, which can be 100% of them, and that isn't added. The few drawn atoms leave the zero of the shifts with a hole unsure by about 0.04 eV, or 8% of a shift of 0.5 eV. In five defects' cells, a cutoff of 600 eV or four k-points moved r²SCAN's shifts by at most 0.01 eV, or 2% of their mean size. Between gases, such shifts were within about 5% of those of PySCF with all electrons, though each metal had only two or three gases. No larger cell was tried, and no second code has repeated a film.", "lab_check": "Against hydroxyls' measured O 1s shifts in eight crystalline hydroxides and oxyhydroxides, r²SCAN's were 14% (0.16 eV) off on average, mostly too small, which passes our bar of 25%. LAK's and HSE06's were 12% off. In amorphous InGaZnO₄, ZnGa₂O₄ and ZnAl₂O₄, seven separations of O 1s from a metal's line, less the same in that metal's own oxide, were 92% (0.23 eV) off in r²SCAN, which misses that bar, though the sources themselves scatter by 0.1 to 0.3 eV. The shifts of metal–metal bonds in GaSe and InSe had the right sign and were 33% too small, but are too few for a test. No shift at a vacancy or a hydride was checked.", "series": "XPS shifts: added H atoms in amorphous InGaZnO₄ of low density (5.24 g/cm³)", "cell": {"name": "cell 5, site 151", "atoms_with_no_defect": "In24 Ga24 Zn24 O96", "side_Å": 13.19, "film's_density_g/cm³": 5.24}, "charge": "−1", "hydrogen_is": "H on metal", "atoms_within_4_Å_of_the_defect_or_described_below,_by_their_numbers_in_this_cell,_xyz_in_Å": "H 168: 0.00 0.00 0.00; Ga 25: 0.51 0.70 -1.40; In 23: -0.70 0.31 1.80; O 151: 2.30 0.62 -0.70; O 111: -1.29 0.24 -2.13; O 79: -0.03 -1.71 1.93; O 74: -2.54 0.43 0.67; O 96: 1.41 0.65 2.37; O 76: 0.10 2.50 -1.39; Ga 47: -0.08 -2.89 0.56; Ga 42: 2.76 0.93 1.03; O 160: -0.99 -2.76 -1.03; Ga 29: -2.84 0.55 -1.18; O 81: -0.81 2.51 1.74; O 137: 0.85 -0.08 -3.21; O 102: 1.73 -2.88 -0.02; In 15: -0.68 -1.78 -2.80; In 22: 1.89 -1.46 2.97; In 18: -1.52 3.53 -0.62; O 158: 2.15 3.06 1.07", "about_this_form": ["This form came from a search for H on metal, which usually isn't the lowest at this charge: in r²SCAN a hydroxyl beside a metal–metal bond is often lower."], "atoms": [{"line": "O 1s of atom 151", "is": "the most changed O within 4 Å", "neighbours_(and_how_many_O_each_metal_has)": "Ga at 1.82 Å (5 O), Ga at 1.92 Å (4 O), Zn at 1.97 Å (4 O)", "from_the_defect_Å": 2.48, "in_the_perfect_film": "Ga at 1.84 Å (4 O), Ga at 1.84 Å (5 O), Zn at 2.04 Å (4 O)", "moved_from_there_Å": 0.14, "initial-state_shift_in_r²SCAN_eV": -0.29, "of_which_the_change_from_the_perfect_film_eV": -0.53, "shift_with_the_hole_eV": {"r²SCAN": -0.15, "LAK": -0.12, "HSE06": -0.14}}, {"line": "Ga 2p of atom 25", "is": "the nearest metal to an H on metal", "neighbours": "O at 1.85, 1.92, 1.99 and 2.00 Å; H at 1.65 Å; nearest metal In at 3.08 Å", "from_the_defect_Å": 1.65, "in_the_perfect_film": "O at 1.81, 1.84, 1.85 and 1.91 Å; nearest metal Zn at 2.95 Å", "moved_from_there_Å": 0.25, "initial-state_shift_in_r²SCAN_eV": 0.07, "of_which_the_change_from_the_perfect_film_eV": -0.23, "shift_with_the_hole_eV": {"r²SCAN": -0.14, "LAK": -0.11, "HSE06": -0.16}}], "other_atoms_within_4_Å": {"columns": "the atom (and its neighbours), its distance from the defect in Å, its initial-state shift in r²SCAN, and the change in that from the perfect film, in eV", "rows": ["In 23 (5 O and 1 H, was 5 O) 1.96 0.04 -0.29", "O 111 (In2Ga2, was InGa2) 2.50 -0.33 -0.52", "O 79 (In2Ga) 2.58 -0.35 -0.34", "O 74 (InGa2) 2.66 0.08 -0.15", "O 96 (In2GaZn) 2.84 0.35 -0.24", "O 76 (In2Ga) 2.86 -0.19 -0.22", "Ga 47 (4 O) 2.94 -0.04 -0.08", "Ga 42 (5 O) 3.09 0.28 -0.18", "O 160 (InGaZn) 3.10 -0.10 0.06", "Ga 29 (4 O) 3.12 -0.29 -0.34", "O 81 (InGaZn, was In2GaZn) 3.16 0.15 -0.27", "O 137 (In2Ga2) 3.32 0.16 -0.46", "O 102 (InGa2) 3.35 0.16 0.08", "In 15 (6 O) 3.38 0.08 -0.09", "In 22 (5 O) 3.81 -0.07 -0.12", "In 18 (5 O, was 6 O) 3.89 -0.01 -0.05", "O 158 (In2GaZn) 3.89 -0.16 -0.18"]}, "initial-state_shifts_in_r²SCAN_of_the_cell's_96_O": {"mean_change_from_the_perfect_film_of_the_11_within_4_Å_eV": -0.25, "greatest_eV": {"here": 1.03, "at_the_same_sites_in_the_perfect_film": 1.01}, "number_over_+0.8_eV": {"here": 1, "at_the_same_sites_in_the_perfect_film": 1}}, "rough_addition_to_the_shifts_beside_the_defect_if_it_were_alone,_with_no_background_or_free_carriers,_as_a_point_charge_in_the_film's_calculated_static_permittivity_eV": -0.25, "mean_seconds_for_one_hole_on_16_vCPUs,_with_the_last_two_starting_from_r²SCAN's_orbitals": {"the start in PBEsol": 248, "r²SCAN": 393, "LAK": 550, "HSE06": 3006}, "run_times": ["r²SCAN ground state, with core levels and field gradients, in VASP, 2 runs (168 to 169 atoms): 612 to 764 s each on 16 vCPUs (AMD EPYC, Intel Xeon).", "single points with a core hole in r²SCAN, then LAK, then HSE06, in VASP, 2 runs (169 atoms): 3,189 to 5,208 s each on 16 vCPUs (AMD EPYC).", "LAK ground state, with core levels and field gradients, in VASP (169 atoms): 1,228 s on 16 vCPUs (AMD EPYC).", "HSE06 ground state, with core levels and field gradients, in VASP (169 atoms): 4,189 s on 16 vCPUs (AMD EPYC)."]}